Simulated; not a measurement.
{"formula": "Dy2RuB6", "space_group": "Pbam", "property": "surface energy and work function", "of": {"face": "(0 4 1)", "termination": "B, with 2 B at 0.13 Å beneath it as cut"}, "method": {"name": "r²SCAN on a slab", "program": "our DFT code", "known_error": "In our r²SCAN tests, work functions were 0.2 eV too low on average and up to 0.7 (37 faces of 16 crystals), and five elements' mean surface energies within 21% of measurement; compounds' are untested."}, "notes": ["The surface stress is rough: in our test on one face of a metal, it went from 0.8 to 1.9 N/m with the mesh and the thickness.", "The cut breaks 30.6 Dy–B (2.60 to 2.80 Å), 11.8 Ru–B (2.34 to 2.40 Å), 10.6 Dy–Dy (3.10 to 3.66 Å), 7.1 B–B (1.79 to 1.80 Å) and 7.1 Dy–Ru (2.85 to 3.19 Å) bonds per nm², for the two new faces together.", "The slab is bare and stoichiometric. A learned potential (PET-OMat) chose its cut and starting positions, from which r²SCAN relaxed it. A reconstruction may have been missed, and no other thickness was tried.", "The remaining notes are on the crystal's structure and ground state.", "Dy is calculated as trivalent, with its 4f electrons held in the core, so their moment and levels are left out. Its PAW file is pslibrary's, regenerated with an added f projector that was set by agreement with VASP."], "structure": {"cell": {"a": 9.131, "b": 11.492, "c": 3.658}, "sites": [["Dy", "4g", 0.0561, 0.1272, 0], ["Dy", "4g", 0.1771, 0.414, 0], ["Ru", "4g", 0.1378, 0.6788, 0], ["B", "4h", 0.0159, 0.2871, 0.5], ["B", "4h", 0.0539, 0.5674, 0.5], ["B", "4h", 0.1116, 0.9692, 0.5], ["B", "4h", 0.1323, 0.8143, 0.5], ["B", "4h", 0.2096, 0.2332, 0.5], ["B", "4h", 0.2472, 0.5801, 0.5]], "relaxed_in": "r²SCAN", "starting_structure": "a calculated one from the Materials Project", "slab": {"atoms": 180, "thickness_A": 11.3, "surface_cell": {"a": 9.13, "b": 18.6, "gamma": 90.0}}}, "values": {"surface_energy_J_per_m2": 2.36, "work_function_eV": 3.79, "tensile_surface_stress_averaged_over_directions_N_per_m": 2.7, "outer_atoms_move_out_from_slab_middle_A": {"B": -0.23}}, "ground_state": {"method": "r²SCAN", "program": "our DFT code", "energy_above_hull_meV_per_atom": 0, "magnetic_order_without_4f_moments": "none"}, "run_times": {"this_property": ["The learned potential PET-OMat, first guess at the structure, which DFT may not use (36 atoms): 13 s on 4 vCPUs (AMD EPYC).", "The learned potential PET-OMat, screening and relaxations of candidate slabs, 4 runs: from 62 s (at most 112 atoms, 1 face) to 6.2 min (at most 200 atoms, 7 faces) on 16 vCPUs, summing to 14 min.", "Our DFT code, r²SCAN relaxation in a fixed cell, 3 runs (cell with vacuum): from 75 s (36 atoms, 40 k-points, 7 steps) to 4.5 min (180 atoms, 8 k-points, 7 steps) on 16 vCPUs, summing to 7.1 min.", "Our DFT code, r²SCAN single point, 6 runs: from 30 s (36 atoms, 540 k-points) to 4.7 min (180 atoms, 18 k-points, cell with vacuum) on 16 vCPUs, summing to 16 min.", "Together these used 9.8 vCPU-hours.", "These runs were for 3 cuts of its faces together."]}}